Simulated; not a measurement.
{"formula": "Nb2W3Mo2", "space_group": "C2/m", "property": "relaxed structure and formation energy", "method": {"name": "r²SCAN", "program": "dft", "known_error": "On alloys and other crystals with few anions or none in our tests, it missed measured formation enthalpies by 0.05 eV per atom and volumes by 1.5% on average. Its competing phases and elements may have used any of our builds. Put on one zero, their energies agreed within 0.13 meV per atom in nine of ten, but about one magnetic run in fifty ended in another state."}, "notes": ["A learned potential took the relaxation's first steps, and DFT finished it. No distortion of lower symmetry was looked for, except any that an order of spins or orbitals brings, so the crystal may be unstable against one.", "The values with spin–orbit coupling rest on a further run, with no atom moved. All the others leave it out.", "The hull is built from a list of measured and predicted phases of these elements, in the same method. Most of those were relaxed by a learned potential and then loosely by DFT, which in a few left the potential's cell as it was.", "In our tests the cohesive energies of 22 transition metals missed by 0.4 eV per atom on average, and a compound carries its elements' errors in proportion.", "The states at the Fermi level are averaged over about 0.1 eV.", "A label such as W1 counts that element's sites, in the structure's order.", "The formation energy is relative to bcc Nb, bcc W and bcc Mo."], "caution": "Some of these results are doubtful; see the notes after them.", "structure": {"cell": {"a": 10.133, "b": 3.192, "c": 7.144, "beta": 98.11}, "sites": [["Nb", "4i", 0.4299, 0, 0.2864], ["W", "2a", 0, 0, 0], ["W", "4i", 0.2877, 0, 0.8588], ["Mo", "4i", 0.1467, 0, 0.4276]], "relaxed_in": "r²SCAN", "before_relaxation": {"source": "a calculated one from the Alexandria database", "space_group": "C2/m", "cell": {"a": 10.181, "b": 3.205, "c": 7.175, "beta": 98.01}, "sites": [["Nb", "4i", 0.4297, 0, 0.2866], ["W", "2a", 0, 0, 0], ["W", "4i", 0.2877, 0, 0.8587], ["Mo", "4i", 0.1466, 0, 0.4276]]}}, "values": {"formation_energy_eV_per_atom": -0.076, "energy_above_hull_meV_per_atom": 18, "cohesive_energy_eV_per_atom": 6.94, "band_gap_eV": 0.0, "states_at_fermi_level_per_eV_per_atom": 0.45, "unenhanced_sommerfeld_coefficient_mJ_per_K2_per_mol_of_atoms": 1.05, "density_g_per_cm3": 13.49, "volume_Å3_per_atom": 16.34, "magnetic_order": "none", "formation_energy_with_spin_orbit_eV_per_atom": -0.068, "band_gap_with_spin_orbit_eV": 0.0, "states_at_fermi_level_with_spin_orbit_per_eV_per_atom": 0.44, "dimensions_of_bonding": 3, "is_polar": false, "nearest_neighbours_Å": {"Mo–Mo": 2.72, "W–Mo": 2.75, "W–W": 2.75, "Nb–W": 2.77}, "neighbours": {"Nb": "6 W (4 at 2.77 to 2.80 and 2 at 3.18 to 3.19 Å), 5 Mo (4 at 2.79 and 1 at 3.17 Å) and 3 Nb (1 at 3.18 and 2 at 3.19 Å)", "W1": "8 W (4 at 2.75, 2 at 3.19 and 2 at 3.22 Å), 4 Nb at 2.77 Å and 2 Mo at 3.20 Å", "W2": "3 Mo (2 at 2.75 and 1 at 3.21 Å), 7 W (4 at 2.75 to 2.76 and 3 at 3.19 to 3.22 Å) and 4 Nb (2 at 2.80, 1 at 3.18 and 1 at 3.19 Å)", "Mo": "5 Mo (2 at 2.72, 2 at 3.19 and 1 at 3.28 Å), 4 W (2 at 2.75, 1 at 3.20 and 1 at 3.21 Å) and 5 Nb (4 at 2.79 and 1 at 3.17 Å)"}, "lowest_mixture_of_other_formulas": [{"formula": "Nb3W2Mo3", "space_group": "Immm", "share_of_atoms": 0.49, "formation_energy_eV_per_atom": -0.117, "structure_is_by_analogy": true}, {"formula": "NbW5", "space_group": "Cmmm", "share_of_atoms": 0.306, "formation_energy_eV_per_atom": -0.05, "structure_is_from": "Alexandria"}, {"formula": "NbWMo2", "space_group": "Fm-3m", "share_of_atoms": 0.204, "formation_energy_eV_per_atom": -0.107, "structure_is_from": "OQMD"}], "energy_above_that_mixture_meV_per_atom": 18}, "notes_on_the_results": {"notes": ["Another structure of this formula, one from Alexandria in space group R-3m, lies 16 meV per atom below the crystal. That structure has a formation energy of −0.093 eV per atom and 16.3 Å³ per atom, and is listed with 7 atoms in its primitive cell. On its own mesh of k-points, that structure's gap is zero in r²SCAN.", "No lower state came from starting with parallel or opposed spins."]}, "run_times": {"relaxation_and_ground_state": ["The learned potential PET-MAD, first guess at the structure, which DFT may not use (7 atoms): 11 s on 4 vCPUs (AMD EPYC).", "r²SCAN single point, 7 runs (7 atoms): from 9 s (96 k-points, spin-polarised) to 34 s (324 k-points, spin-polarised, light settings) on 4 vCPUs, summing to 2.2 min.", "r²SCAN single point, 5 runs: from 7 s (7 atoms, 864 k-points) to 20 s (14 atoms, 162 k-points, spin-polarised, light settings) on 16 vCPUs (AMD EPYC), summing to 72 s.", "r²SCAN relaxation, 2 runs (7 atoms): 14 s (384 k-points, 7 steps) and 25 s (864 k-points, 4 steps) on 16 vCPUs.", "r²SCAN single point with band energies (7 atoms, 432 k-points, bands at 514 k-points): 10 s on 16 vCPUs (AMD EPYC).", "r²SCAN single point with density of states (7 atoms, 162 k-points, 1,296-point k-mesh for the density of states): 8 s on 16 vCPUs (AMD EPYC).", "r²SCAN+SOC single point with density of states (7 atoms, 162 k-points, 1,296-point k-mesh for the density of states): 26 s on 16 vCPUs (AMD EPYC).", "Together these used 51 vCPU-minutes."]}}